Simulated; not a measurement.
{"formula": "Co(HSeO3)2·2H2O", "space_group": "P2_1/c", "property": "a calculation that gave no result", "of": {"calculation": "the peeling of one layer"}, "method": {"name": "the peeling of one layer, for the crystal as relaxed in r²SCAN+U+rVV10 (U = 2.3 eV on Co)", "program": "The DFT code for the ground state"}, "notes": ["Those differ slightly, which adds to the error of any difference between the runs, and can by itself fail a check.", "The remaining notes are on the crystal's structure and ground state.", "In our tests on oxides, the gap in r²SCAN with a U missed measured ones by 0.5 eV on average, and was about as often too wide as too narrow.", "r²SCAN+U+rVV10 can choose the wrong magnetic order, or give one to a crystal that really has none."], "caution": "The crystal's structure or ground state is in some doubt; see the notes after the results.", "structure": {"cell": {"a": 7.067, "b": 6.795, "c": 8.318, "beta": 120.32}, "sites": [["Co", "2a", 0, 0, 0], ["H", "4e", 0.1178, 0.2149, 0.3746], ["H", "4e", 0.2089, 0.161, 0.5853], ["H", "4e", 0.5051, 0.0287, 0.2371], ["Se", "4e", 0.333, 0.7355, 0.39], ["O", "4e", 0.0795, 0.6794, 0.3447], ["O", "4e", 0.2008, 0.2324, 0.0034], ["O", "4e", 0.2896, 0.5669, 0.7545], ["O", "4e", 0.3451, 0.5452, 0.2441]], "relaxed_in": "r²SCAN+U+rVV10 (U = 2.3 eV on Co)", "starting_structure": "a calculated one from the Materials Project"}, "ground_state": {"method": "r²SCAN+U+rVV10", "program": "dft", "energy_above_hull_meV_per_atom": 0, "magnetic_order": "ferromagnetic", "kind_of_order_is_decided_in_this_method": false}, "notes_on_the_results": {"notes": ["One of the crystal's layers was to be taken out into vacuum, but its electrons with a U went into other orbitals than they fill in the crystal.", "The remaining notes are on the crystal's structure and ground state.", "The magnetic order is undecided, since the lowest states are too close to rank with confidence.", "The gap depends on the order: in r²SCAN+U+rVV10 and on the same k-points, another state, with opposed spins and no net moment, has a gap that is 0.17 eV wider."]}, "run_times": {"this_calculation": ["r²SCAN+U+rVV10 single point, 2 runs (34 atoms, spin-polarised): 15 s (60 k-points) and 47 s (12 k-points, cell with vacuum) on 16 vCPUs (AMD EPYC).", "r²SCAN+U+rVV10 relaxation in a fixed cell (34 atoms, 12 k-points, spin-polarised, cell with vacuum, 19 steps): 2.6 min on 16 vCPUs (AMD EPYC).", "r²SCAN+U+rVV10 relaxation in a fixed cell (34 atoms, 12 k-points, spin-polarised, cell with vacuum, 22 steps): 35 min on 32 vCPUs (AMD EPYC).", "Together these used 19 vCPU-hours."]}}